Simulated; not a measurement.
{"formula": "HfTaC2", "space_group": "P4/mmm", "property": "plasma frequency and Fermi velocity", "method": {"name": "r²SCAN", "program": "The DFT code and BoltzTraP2 26.3.1", "known_error": "In our tests on 28 metals, its plasma frequencies missed the measured ones by 13% in the median and were mostly too high, most of all in the magnets Fe and FeSn, at 1.7 and 2.6 times the measured."}, "notes": ["BoltzTraP2 interpolated the bands from 366 irreducible k-points. The sums over the Fermi surface are at 300 K, without spin–orbit coupling. The plasma frequency is Drude's, unscreened. All electrons are taken to have one mean free path λ, which isn't calculated. Correlations that make electrons heavier are left out."], "structure": {"cell": {"a": 3.216, "c": 4.529}, "sites": [["Hf", "1a", 0, 0, 0], ["Ta", "1d", 0.5, 0.5, 0.5], ["C", "1b", 0, 0, 0.5], ["C", "1c", 0.5, 0.5, 0]], "relaxed_in": "r²SCAN", "starting_structure": "a calculated one from the Open Quantum Materials Database"}, "values": {"plasma_frequency_eV": 6.62, "rms_fermi_velocity_1e5_m_per_s": 8.73, "resistivity_times_mean_free_path_1e-16_ohm_m2": 10.0, "lowest_plasma_frequency_eV": 6.44, "highest_plasma_frequency_eV": 6.97, "resistivity_times_mean_free_path_along_best_axis_1e-16_ohm_m2": 9.16, "resistivity_times_mean_free_path_along_worst_axis_1e-16_ohm_m2": 10.5}, "ground_state": {"method": "r²SCAN", "program": "dft", "energy_above_hull_meV_per_atom": 27, "magnetic_order": "none"}, "notes_on_the_results": {"notes": ["The plasma frequency is 6.44 eV in the ab plane and 6.97 along c, with a root mean square of 6.62. On their own k-mesh, these sums have 0.26 states per eV and atom at the Fermi level.", "The resistivity times λ is 10.5 × 10⁻¹⁶ Ω m² in the ab plane and 9.16 along c, with a harmonic mean of 10.0.", "The remaining notes are on the crystal's structure and ground state.", "The crystal lies 27 meV per atom above another structure of this formula, one from the Materials Project in space group R-3m."]}, "run_times": {"this_property": ["r²SCAN single point with band energies, 3 runs (4 atoms, 864 k-points): from 10 s (bands at 144 k-points) to 12 s (bands at 366 k-points) on 4 vCPUs (AMD EPYC), summing to 33 s.", "BoltzTraP2, band interpolation and Boltzmann transport, 2 runs (4 atoms, 6 bands): 12 s (144 irreducible k-points) and 15 s (366 irreducible k-points) on 4 vCPUs (AMD EPYC).", "Together these used 4.0 vCPU-minutes."]}}